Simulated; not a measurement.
{"material": "amorphous SiO₂/largely crystalline HfO₂ with an oxide layer of 75% Dy and 25% Na", "family": "dipole layers between amorphous silica and largely crystalline hafnia", "design": {"dopant": "Na", "codopant": "Dy", "share": 75}, "added_cations_1e14_per_cm2": {"Dy": 5.44, "Na": 1.81}, "method": "Learned potentials made this structure. NEP89 quenched the two films, and PET-MAD relaxed them, and then, with every mass set to 25 u, melted the middle of the stack at 5000 K, held it at 3200 K for 4.5 ps, cooled it to 1400 K in 9 ps and then to 100 K, and relaxed it. r²SCAN in our DFT code at 500 eV (PAW, Γ point, dipole correction) then relaxed it for up to 12 steps, towards 0.12 eV/Å. Atoms tagged 0 stayed where the potentials put them, and those tagged 2 moved as one body. The undoped stacks' and crystalline oxides' values were calculated beforehand in our DFT code, with the same PAW files. A threshold shift is the vacuum step of a blank, which is the same stack with a layer of HfO₂, less this stack's. The learned potential is poor for open 4f shells, so it melted Y in place of Dy, and only the DFT relaxation tells the two apart. There Dy is trivalent, with its 4f electrons held in the core, so their levels are left out of the gap.", "check_against_measurements": "This method missed its check: for six elements, differences between mean shifts were 0.32 V off, where 0.25 was allowed and predicting no change gives 0.44. That supports a large change's direction, and not its size. The other quantities are unchecked. Measured with Dy alone, in other stacks: about −0.25 V from a 1 nm cap, of which an unknown share reached the interface (Van Elshocht et al., Journal of Vacuum Science and Technology B 27, 209, 2009). No measured shift was compared for Na.", "limits": "There is no silicon channel, gate metal or fixed charge, and the layer was put at the interface by hand. The potentials have no explicit long-range electrostatics. PET-MAD's energies favour large dipoles more than r²SCAN's do, so it probably exaggerates differences between layers. The slab's free faces can set its gap. The melt's height is fixed by an assumed volume for each oxide, which the added thickness mostly repeats.", "note": "This is one small glass. Its step scatters from glass to glass by 0.6 to 1.2 V, depending on the layer, so only the mean of many is a prediction. A state's shares are as our DFT code divides it among the atoms, and another division would give other shares.", "caution": "Some of these results are doubtful; see the notes after them.", "zero_of_the_shifts": "The blank only adds HfO₂ to HfO₂, which should shift nothing, yet its vacuum step lies 0.26 ± 0.05 V from that of the stack with no layer, for an unknown cause. So the zero of these shifts is unsure by about that much, and those from the blank were mostly more negative than the measured ones.", "threshold_shift_of_all_cells_V": {"mean": -0.84, "standard_error": 0.089, "cells": 127, "mean_from_the_stack_with_no_layer": -0.579}, "r2SCAN": {"vacuum_step_hafnia_less_silica_eV": -1.102, "slab_gap_eV": 4.235, "highest_filled_state_shares": {"O": 0.96, "Si": 0.01, "Hf": 0.01, "Na": 0.0, "Dy": 0.01}, "lowest_empty_state_shares": {"O": 0.38, "Si": 0.0, "Hf": 0.62, "Na": 0.0, "Dy": 0.0}, "threshold_shift_V": -0.675, "largest_force_left_eV_per_angstrom": 0.104, "dopants": {"Dy": {"effective_coordination_number": 4.76, "oxygen_bond_angstrom": 2.243, "share_of_its_oxygens_on_Si": 0.77, "share_of_its_oxygens_on_Hf": 0.27}, "Na": {"effective_coordination_number": 4.76, "oxygen_bond_angstrom": 2.441, "share_of_its_oxygens_on_Si": 0.9, "share_of_its_oxygens_on_Hf": 0.3}}, "Si_O_Si_bridges": 38, "oxygens_on_one_Si": 20, "O_O_bonds": 0}, "structure_from_the_learned_potentials": {"cell_angstrom": [10.5, 10.5, 30.0], "elements": "O O Si O Si Si Si O O O O Si O O O O O O O Si O Si O Si O Si Si O O Si O Si O O O O O Si O O Si O Si Si O O Si O O O O Si Si O O O Si O Si O O O O O O O O Si O Si Si O O O O O Hf O O Hf Hf Hf O O Hf O O O O O Hf O O Hf Hf Hf Hf O O O O O Hf O Hf O O O Hf O O O O O O O Hf Hf Hf Hf Hf O Hf Hf O O O O O O Hf O O Hf O O O Hf O O Hf O O O Na Dy O O O Dy O O Na Dy O Dy O O O Dy Dy O", "tags": "101011100100100101101010100100100100001110111010000001001110011101100010112121111111211222211212121111211221211222221111112121111111211112211111111111111111111111", "positions_angstrom": [[3.627, 1.316, 10.307], [4.858, 1.587, 7.944], [4.868, 6.685, 9.854], [4.294, 5.002, 7.022], [0.435, 3.687, 12.206], [5.853, 0.717, 15.61], [9.798, 6.041, 16.869], [9.667, 4.363, 6.426], [8.791, 8.791, 8.57], [4.008, 5.808, 13.254], [9.619, 6.216, 8.09], [8.195, 3.984, 7.047], [3.834, 5.747, 10.683], [8.882, 0.385, 5.475], [7.023, 5.058, 6.691], [9.97, 3.941, 10.889], [2.601, 3.229, 6.21], [5.547, 0.204, 11.542], [7.05, 3.965, 13.547], [2.325, 1.642, 6.311], [10.46, 4.632, 16.42], [7.65, 1.052, 6.321], [9.251, 0.366, 10.072], [9.894, 7.629, 8.826], [5.805, 0.436, 14.014], [5.708, 5.776, 7.279], [1.197, 8.036, 6.55], [10.31, 4.255, 13.612], [0.794, 8.129, 8.148], [0.125, 5.529, 6.996], [5.611, 7.787, 10.719], [8.999, 10.402, 8.575], [2.305, 1.253, 7.914], [8.181, 5.816, 10.436], [0.942, 1.291, 5.568], [7.701, 0.554, 7.873], [5.988, 5.991, 8.866], [3.509, 1.893, 8.821], [7.62, 1.557, 12.591], [1.79, 6.914, 12.013], [5.191, 6.876, 13.886], [0.524, 9.231, 5.698], [6.71, 0.18, 12.695], [4.329, 1.324, 11.807], [7.906, 1.002, 18.052], [8.339, 3.732, 8.644], [2.895, 5.7, 12.033], [3.242, 3.494, 8.83], [4.696, 9.592, 7.387], [5.389, 7.23, 6.617], [7.774, 2.646, 6.268], [4.857, 0.524, 6.686], [4.173, 8.086, 7.295], [0.57, 9.189, 12.471], [3.883, 7.493, 8.788], [3.593, 0.827, 5.702], [8.501, 4.288, 10.185], [1.948, 2.597, 18.092], [0.328, 7.668, 11.99], [1.544, 5.079, 7.656], [6.196, 0.616, 5.787], [5.167, 2.675, 12.217], [4.255, 0.537, 16.068], [10.168, 7.682, 10.436], [0.556, 6.672, 5.929], [7.323, 3.421, 10.895], [10.373, 7.468, 16.431], [10.387, 0.167, 6.055], [2.803, 8.039, 6.434], [2.924, 4.26, 7.426], [6.795, 2.989, 12.333], [10.269, 0.291, 7.665], [4.951, 2.721, 21.27], [8.427, 0.955, 21.698], [6.035, 4.468, 22.701], [5.376, 0.677, 18.57], [1.76, 6.214, 23.678], [4.976, 6.211, 21.226], [9.832, 2.732, 19.148], [1.483, 6.164, 20.0], [6.458, 6.398, 17.202], [3.489, 1.14, 17.995], [1.189, 0.692, 15.506], [8.457, 8.041, 21.72], [9.446, 0.965, 23.456], [7.401, 2.704, 20.034], [7.738, 7.905, 17.991], [6.034, 0.967, 22.708], [8.232, 2.715, 23.803], [3.09, 7.966, 23.64], [6.923, 6.22, 22.083], [2.524, 8.436, 16.096], [2.86, 4.433, 19.897], [1.761, 9.711, 23.682], [4.029, 7.958, 21.773], [6.924, 2.716, 22.084], [1.299, 2.789, 20.02], [8.23, 6.21, 23.798], [9.585, 6.986, 12.786], [5.277, 8.269, 17.71], [7.609, 9.652, 20.021], [7.689, 6.248, 20.188], [9.447, 4.466, 23.443], [5.609, 6.305, 15.389], [6.505, 2.554, 18.073], [3.086, 0.963, 23.629], [0.009, 2.707, 22.74], [6.313, 2.201, 16.061], [6.924, 9.717, 22.086], [8.417, 4.373, 21.7], [2.508, 6.237, 21.805], [8.229, 9.711, 23.809], [0.008, 6.213, 22.742], [0.008, 9.711, 22.751], [6.033, 7.967, 22.71], [0.721, 4.46, 24.516], [3.997, 4.459, 21.763], [4.027, 0.971, 21.787], [6.701, 9.703, 18.078], [8.741, 4.443, 19.654], [3.116, 4.408, 17.667], [0.398, 7.872, 20.284], [9.446, 7.966, 23.452], [8.894, 7.892, 19.67], [3.088, 4.467, 23.628], [3.008, 7.938, 19.833], [10.031, 9.739, 18.825], [2.495, 9.66, 21.809], [6.822, 10.057, 16.147], [1.993, 6.164, 18.057], [3.366, 7.73, 17.747], [4.983, 9.71, 21.243], [0.72, 0.966, 24.525], [9.037, 0.942, 19.71], [8.265, 5.999, 16.168], [4.52, 8.323, 13.866], [2.831, 3.889, 15.79], [1.76, 2.712, 23.676], [0.719, 7.96, 24.523], [4.528, 2.984, 18.038], [1.452, 9.697, 20.006], [7.17, 4.506, 18.094], [3.004, 1.002, 19.976], [2.457, 2.748, 21.817], [4.862, 3.892, 14.578], [0.583, 9.462, 16.68], [0.501, 0.929, 20.491], [0.301, 4.599, 20.402], [1.975, 4.339, 12.059], [7.667, 7.596, 11.437], [0.548, 2.111, 12.526], [6.66, 6.732, 13.15], [4.236, 9.472, 10.119], [9.799, 0.413, 12.075], [9.658, 6.067, 18.556], [8.476, 5.519, 14.024], [7.844, 9.579, 12.537], [4.521, 5.866, 17.748], [2.274, 9.844, 18.165], [0.963, 3.022, 15.289], [3.126, 9.878, 14.444], [3.263, 0.848, 12.855]]}, "structure_after_r2SCAN": {"cell_angstrom": [10.5, 10.5, 30.0], "elements": "O O Si O Si Si Si O O O O Si O O O O O O O Si O Si O Si O Si Si O O Si O Si O O O O O Si O O Si O Si Si O O Si O O O O Si Si O O O Si O Si O O O O O O O O Si O Si Si O O O O O Hf O O Hf Hf Hf O O Hf O O O O O Hf O O Hf Hf Hf Hf O O O O O Hf O Hf O O O Hf O O O O O O O Hf Hf Hf Hf Hf O Hf Hf O O O O O O Hf O O Hf O O O Hf O O Hf O O O Na Dy O O O Dy O O Na Dy O Dy O O O Dy Dy O", "tags": "101011100100100101101010100100100100001110111010000001001110011101100010112121111111211222211212121111211221211222221111112121111111211112211111111111111111111111", "positions_angstrom": [[3.583, 1.274, 10.282], [4.858, 1.587, 7.944], [4.794, 6.602, 9.837], [4.294, 5.002, 7.022], [0.343, 3.494, 12.171], [5.297, 0.111, 15.34], [9.271, 5.335, 16.713], [9.667, 4.363, 6.426], [8.791, 8.791, 8.57], [3.899, 5.478, 13.073], [9.619, 6.216, 8.09], [8.195, 3.984, 7.047], [3.699, 5.626, 10.53], [8.882, 0.385, 5.475], [7.023, 5.058, 6.691], [9.902, 3.56, 10.833], [2.601, 3.229, 6.21], [5.589, 0.107, 11.323], [6.993, 3.832, 13.465], [2.325, 1.642, 6.311], [9.951, 3.928, 16.323], [7.65, 1.052, 6.321], [9.288, 0.329, 10.085], [9.894, 7.629, 8.826], [5.66, -0.004, 13.781], [5.708, 5.776, 7.279], [1.197, 8.036, 6.55], [10.174, 4.159, 13.487], [0.794, 8.129, 8.148], [0.125, 5.529, 6.996], [5.481, 7.651, 10.798], [8.999, 10.402, 8.575], [2.305, 1.253, 7.914], [8.171, 5.529, 10.703], [0.942, 1.291, 5.568], [7.701, 0.554, 7.873], [5.988, 5.991, 8.866], [3.509, 1.893, 8.821], [7.559, 1.368, 12.648], [1.666, 6.663, 11.955], [4.964, 6.614, 13.777], [0.524, 9.231, 5.698], [6.669, -0.018, 12.552], [4.304, 1.098, 11.753], [7.279, 0.318, 17.809], [8.339, 3.732, 8.644], [2.777, 5.456, 11.882], [3.242, 3.494, 8.83], [4.696, 9.592, 7.387], [5.389, 7.23, 6.617], [7.774, 2.646, 6.268], [4.857, 0.524, 6.686], [4.173, 8.086, 7.295], [0.682, 8.999, 12.442], [3.883, 7.493, 8.788], [3.593, 0.827, 5.702], [8.432, 4.037, 10.24], [1.321, 1.913, 17.758], [0.262, 7.5, 11.964], [1.544, 5.079, 7.656], [6.196, 0.616, 5.787], [5.09, 2.437, 12.291], [3.67, -0.017, 15.693], [10.1, 7.591, 10.431], [0.556, 6.672, 5.929], [7.218, 3.123, 10.836], [9.779, 6.686, 15.985], [10.387, 0.167, 6.055], [2.803, 8.039, 6.434], [2.924, 4.26, 7.426], [6.726, 2.787, 12.327], [10.269, 0.291, 7.665], [4.295, 2.038, 20.974], [7.769, 0.279, 21.428], [5.367, 3.783, 22.422], [4.731, 0.02, 18.302], [1.092, 5.53, 23.398], [4.314, 5.525, 20.939], [9.211, 2.047, 18.886], [0.822, 5.496, 19.708], [5.945, 5.752, 17.078], [2.875, 0.478, 17.672], [0.536, -0.005, 15.096], [7.776, 7.341, 21.457], [8.777, 0.281, 23.176], [6.796, 2.018, 19.789], [7.201, 7.298, 17.722], [5.365, 0.283, 22.429], [7.563, 2.031, 23.523], [2.421, 7.281, 23.36], [6.255, 5.536, 21.803], [1.982, 7.811, 15.766], [2.21, 3.762, 19.6], [1.092, 9.027, 23.402], [3.36, 7.277, 21.491], [6.255, 2.032, 21.804], [0.677, 2.093, 19.706], [7.561, 5.525, 23.519], [9.495, 6.979, 12.801], [4.677, 7.574, 17.692], [6.997, 8.987, 19.782], [7.037, 5.585, 19.88], [8.779, 3.781, 23.163], [5.216, 5.969, 15.262], [5.871, 1.881, 17.849], [2.417, 0.279, 23.349], [-0.66, 2.023, 22.46], [5.758, 1.576, 15.861], [6.255, 9.033, 21.807], [7.744, 3.714, 21.427], [1.846, 5.552, 21.525], [7.56, 9.027, 23.529], [-0.661, 5.529, 22.463], [-0.661, 9.027, 22.472], [5.364, 7.283, 22.43], [0.052, 3.776, 24.236], [3.329, 3.774, 21.485], [3.357, 0.286, 21.501], [6.065, 9.041, 17.856], [8.121, 3.751, 19.416], [2.516, 3.764, 17.393], [-0.224, 7.215, 20.093], [8.777, 7.281, 23.172], [8.294, 7.251, 19.44], [2.419, 3.783, 23.348], [2.35, 7.275, 19.542], [9.438, 9.03, 18.547], [1.844, 8.991, 21.529], [6.093, 9.352, 15.934], [1.383, 5.539, 17.769], [2.78, 7.063, 17.448], [4.328, 9.025, 20.95], [0.052, 0.281, 24.245], [8.421, 0.254, 19.449], [7.726, 5.261, 16.091], [4.158, 7.989, 13.7], [2.312, 3.259, 15.511], [1.091, 2.028, 23.396], [0.051, 7.276, 24.244], [3.898, 2.32, 17.786], [0.839, 9.02, 19.692], [6.561, 3.814, 17.903], [2.356, 0.329, 19.659], [1.804, 2.058, 21.533], [4.469, 3.537, 14.412], [0.031, 8.741, 16.299], [-0.129, 0.242, 20.219], [-0.325, 3.904, 20.149], [1.866, 4.097, 11.87], [7.538, 7.401, 11.439], [0.448, 1.944, 12.695], [6.506, 6.616, 13.17], [4.03, 9.323, 10.225], [9.776, 0.203, 12.108], [9.158, 5.466, 18.38], [8.38, 5.413, 13.968], [7.841, 9.413, 12.383], [3.921, 5.198, 17.389], [1.656, 9.172, 17.834], [0.436, 2.421, 15.053], [2.506, 9.344, 14.041], [3.22, 0.41, 12.662]]}, "notes_on_the_results": {"known_limit": "Where our DFT code holds a lanthanide's 4f shell in the core, it uses pslibrary's PAW files with an added f projector. That projector was set by agreement with VASP, so a repeat in VASP isn't wholly independent. "}, "run_times": ["melt and quench of 2 cells with the learned potential PET-MAD, 64 runs (162 atoms): 2,286 to 7,151 s each on 4 vCPUs (AMD EPYC, Intel Xeon).", "r²SCAN relaxation in our DFT code, 127 runs (162 atoms): 120 to 1,140 s each on 16 vCPUs (AMD EPYC, Intel Xeon).", "HSE06 single point in our DFT code, 4 runs (162 atoms): 818 to 1,476 s each on 16 vCPUs (Intel Xeon)."]}